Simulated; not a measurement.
{"material": "amorphous Sn₇₃Ga₂₁Zr₆ oxide", "nominal_atomic_percent": {"Ga": 7.25, "O": 65.46, "Sn": 25.22, "Zr": 2.07}, "how_its_cells_were_made": "The learned potential PET-MAD-S 1.6 cooled 6 melts of about 100 atoms (starting temperature 2900 to 3800 K) at 64 to 84 K/ps, with its pressure corrected to DFT's, to 45% of their starting temperature, and then to 300 K in a few ps. VASP, in r²SCAN+rVV10 without spin, then relaxed each glass's atoms and volume at 0 K. Springs kept the hot anions from pairing. So fast a quench leaves more disorder than a real glass has, and the composition may really crystallise or unmix.", "cell": "Number 5 of 6. One cell's values scatter about the glass's.", "atoms_in_the_cell": {"Ga": 6, "O": 65, "Sn": 25, "Zr": 3}, "structure": {"method": "A learned potential's quench, last relaxed in r²SCAN+rVV10 by our DFT code.", "cubic_cell_side_angstrom": 10.72, "positions_angstrom": {"Ga": [[6.94, 5.88, 3.03], [8.74, 6.22, 7.09], [3.8, 10.07, 3.91], [1.3, 9.53, 9.57], [8.35, 3.12, 7.64], [4.37, 4.14, 2.63]], "O": [[4.63, 9.98, 9.61], [0.51, 7.81, 4.07], [0.53, 10.03, 2.98], [5.3, 3.0, 3.71], [4.13, 7.28, 10.7], [2.08, 10.6, 0.23], [1.86, 0.05, 8.12], [5.11, 3.88, 0.97], [3.0, 9.07, 2.5], [8.12, 7.87, 6.52], [10.31, 3.42, 7.79], [6.48, 6.8, 8.85], [2.57, 3.87, 3.0], [3.82, 5.58, 8.43], [2.58, 9.45, 5.34], [1.24, 5.61, 8.41], [0.22, 5.9, 0.15], [2.29, 5.82, 5.61], [8.61, 2.16, 3.35], [6.64, 1.98, 7.07], [0.77, 0.91, 5.52], [5.78, 6.38, 5.91], [9.91, 0.64, 0.85], [2.23, 3.15, 8.73], [3.49, 1.16, 4.34], [8.84, 2.54, 5.92], [8.06, 2.36, 9.3], [9.31, 0.36, 7.52], [7.46, 7.53, 3.61], [7.55, 5.62, 1.22], [6.39, 0.94, 4.63], [4.87, 1.75, 9.69], [0.17, 8.68, 6.72], [6.91, 10.05, 6.76], [7.66, 4.77, 7.3], [5.76, 8.48, 1.38], [0.2, 1.55, 9.45], [9.4, 7.07, 8.64], [0.45, 3.69, 4.85], [2.95, 2.25, 0.67], [5.02, 5.91, 2.87], [5.79, 4.13, 9.26], [2.31, 8.32, 8.51], [2.66, 4.98, 0.13], [8.81, 4.76, 9.89], [10.13, 9.59, 9.52], [7.77, 8.18, 0.01], [1.44, 8.12, 0.15], [4.63, 3.88, 6.61], [9.67, 7.92, 1.61], [9.66, 5.58, 5.64], [9.26, 10.36, 4.66], [0.34, 3.43, 0.57], [5.17, 8.95, 4.29], [10.48, 5.23, 2.96], [4.95, 0.45, 2.1], [7.81, 10.56, 2.35], [7.46, 4.5, 4.01], [7.29, 10.33, 9.45], [7.29, 2.23, 1.03], [4.38, 0.61, 6.96], [2.41, 2.71, 6.21], [0.69, 1.81, 2.66], [4.91, 8.55, 7.5], [2.2, 6.59, 2.32]], "Sn": [[8.02, 0.72, 5.85], [1.28, 4.86, 1.68], [7.11, 3.91, 0.05], [9.05, 0.67, 9.72], [4.03, 0.52, 0.37], [6.17, 8.3, 5.88], [1.03, 1.56, 0.62], [0.11, 4.31, 9.48], [6.55, 1.59, 2.72], [9.21, 3.83, 4.39], [9.06, 6.65, 10.71], [4.13, 7.49, 2.03], [4.95, 2.12, 5.61], [3.91, 3.57, 10.03], [2.45, 6.69, 9.69], [9.67, 0.58, 2.83], [1.78, 2.29, 4.28], [0.62, 5.93, 4.67], [5.89, 0.56, 8.34], [3.25, 9.58, 7.23], [9.28, 8.97, 7.78], [0.94, 8.26, 2.09], [5.73, 5.38, 7.62], [7.69, 8.63, 2.02], [0.52, 9.63, 5.05]], "Zr": [[5.84, 8.27, 9.91], [0.96, 1.74, 7.47], [2.64, 4.57, 7.08]]}}, "density": {"method": "The volume that VASP's r²SCAN+rVV10 gave after the learned potential's quench.", "known_error": "It was 4% from the measured density (root mean square) in 45 oxide glasses and dense films.", "g_per_cm3": 6.34}, "thermal_conductivity": {"method": "Calculated by the harmonic theory of Allen and Feldman, in r²SCAN+rVV10 without spin, by our plane-wave PAW DFT code. That relaxed the cell's atoms again at its volume, to 0.003 eV/Å, and found its force constants by perturbation theory, at 500 eV and Γ. They were interpolated to 4×4×4 wavevectors, with the long-ranged forces of the Born charges. A mode's diffusivity sums its couplings to the others by the heat flux, and we gave that sum's delta function a Gaussian's standard deviation of 1.1 meV, which is four spacings of the lower half of the modes. The modes have Bose–Einstein statistics, and the structure is frozen at every temperature. Anharmonicity, the long free paths of sound waves, any electrons' heat and a film's interfaces are left out.", "known_error": "It usually reads low, and it failed its check on films. For about 55 bulk oxide glasses at room temperature, it gave a median 0.8 of the measured value, and 0.65 to 1.1 for eight in ten. About a quarter of those were measured as diffusivities, which we multiplied by our own heat capacities. For 19 oxide and nitride films the median was 0.8 too, but that range was 0.5 to 1.6, and it predicted the changes between one laboratory's films no better than assuming none. In–Zn and In–Ga–Zn oxides read 0.45 to 0.75, and no oxide of Hf or Zr could be checked. Other temperatures are nearly unchecked, and the cold values can be much lower still, as Si₃N₄'s was at 100 K.", "cautions": ["Some of these results are doubtful; see the notes after them."], "at_300_k_w_per_m_k": 0.829, "along_x_y_and_z_at_300_k_w_per_m_k": [0.822, 0.854, 0.809], "by_temperature_w_per_m_k": {"100 K": 0.44, "150 K": 0.591, "200 K": 0.698, "250 K": 0.774, "300 K": 0.829, "400 K": 0.896, "500 K": 0.934, "600 K": 0.956}, "notes_on_the_results": {"cautions": ["In this cell, some interpolated modes away from Γ are imaginary, and are left out."]}}, "dielectric_response": {"method": "Perturbation theory in r²SCAN+rVV10 by our DFT code, on a shifted 2×2×2 mesh, with the ions' part from the harmonic modes at Γ. One soft mode can dominate that part in a cell.", "known_error": "These weren't themselves checked against measurements. In 356 oxide cells both constants were a median 2% above those of a method in VASP, whose static constant erred by about 25% against measured oxides. That one was 1.6 to 1.8 times too high for five of nine films with much La or Zr, and only 0.4 to 0.6 of the four highest measured constants, those of Nb₂O₅, SrTa₂O₆, LaLuO₃ and a bismuth borate.", "electronic_dielectric_constant": 4.25, "static_dielectric_constant": 20.2, "mean_born_charges_e": {"Ga": 3.11, "O": -2.11, "Sn": 4.16, "Zr": 4.79}}, "run_times": ["r²SCAN+rVV10 relaxation, perturbation theory with a field and Allen–Feldman sums in our DFT code (99 atoms): 598 s on 16 vCPUs (AMD EPYC)."]}